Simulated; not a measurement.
{"property": "capture of carriers at a defect's level", "host": "zinc-blende GaP", "formula": "GaP", "space_group": "F-43m", "defect": "Ta on a site of Ga", "symbol": "Ta_Ga", "level": "(+2/+1)", "series": ["Capture at the levels of Ta_Ga in zinc-blende GaP", "Capture at the (+2/+1) level of Ta_Ga in zinc-blende GaP, alone and with a neighbouring defect", "Capture at the (+2/+1) level of defects on a site of Ga in zinc-blende GaP", "Capture at the (+2/+1) level of Ta on a cation's site, in several hosts"], "method": "Every value is calculated by DFT, and not measured, in our plane-wave PAW DFT code. Each is under its method's name: the screened hybrid HSE06; DD-r²SCAN, which is r²SCAN with a share of 1/ε∞ = 0.107 of unscreened exact exchange; the middle-range hybrid HISS; or plain r²SCAN, whose gap is too narrow. The cell has 216 sites, on r²SCAN's lattice, with one mean-value k-point and smooth cutoffs centred on 300 eV (HSE06 and HISS) and 360 eV (DD-r²SCAN and r²SCAN). Each charge's start came from a search of many sites, shapes and spins in r²SCAN and HSE06. HSE06 relaxed those starts. To find two states that a downhill path joins, one charge's structure is then given the other charge and relaxed. Each method relaxed both states at those spins, and followed each along the line through the minima, with closed shells kept unpolarised. Lower electronic states were searched for at both minima's structures, and not at the other points. The points take a looser SCF tolerance than the default, which moved a test's energy by under 0.2 meV. Where the carrier leaves its orbital on the defect, the difference of the two curves is extended as a straight line. Levels have Kumagai and Oba's correction (Phys. Rev. B 89, 195205), and count from that method's own band edges. The ions beyond the cell are added, as a second vibration that a point charge displaces, to the relaxation energies, Huang–Rhys factors, light, barriers and cross-sections. Cross-sections follow Alkauskas, Yan and Van de Walle (Phys. Rev. B 90, 075202), on each method's anharmonic curves. All take HSE06's electron–phonon coupling with the bands within 26 meV of the edge, uncorrected for the cell's charge, and a point charge's Sommerfeld factor at HSE06's harmonic mean mass. That analysis is by our own code. There is no spin–orbit coupling, dispersion term, vibrational entropy or narrowing of the gap by vibrations.", "lab_check": {"result": "This kind missed most of the marks that were set before it was compared with measurements. Only its levels passed. The figures are HSE06's, mostly for Si, Ge and GaN, and no gate oxide or silicon nitride was checked.", "levels": "Passed in HSE06 and DD-r²SCAN, and missed in the other two. 55 of 57 were found, and missed by 0.13 eV on average (10% of the gap), and by up to 0.67. DD-r²SCAN's missed by 0.13, HISS's by 0.18 and r²SCAN's by 0.28. Differences within a host missed by 0.14 eV, which is 90% of their mean size, though those over 0.2 eV had the right sign in 93% of pairs. The only three in oxides (Ga₂O₃ and ZnO) were all about 0.4 eV too shallow (34 to 71% of their depth). HSE06's gaps of GaN and AlN are 8% too narrow, and the other hybrids' 5 to 16% too wide. Oxides' gaps may be further off.", "relaxation_energies": "Missed. 20 were too large by 0.17 eV on average (53% of the measured mean), as an offset and not a factor, and the other hybrids' were larger still. In GaN about 0.07 eV of that comes from how the measured ones are defined. Changes within a host were good to 28%, and those over 0.1 eV had the right sign in 96% of pairs. Ten phonon energies were 37% too low, largely as they leave out the ions beyond the cell.", "light": "Missed. All 16 energies were too low, by 0.45 eV on average (17%; DD-r²SCAN's missed by 12% and HISS's by 11%) and by up to 1.3 in ZnO, though changes over 0.2 eV within a host all had the right sign. Ten widths in GaN were within 11% on average, but their order was unreliable.", "cross_sections": "Missed badly. 30 of 44 got a value. The 16 that release under three times their relaxation energy were off by a median factor of 10, and by up to 10⁵. The other 14 were off by a median factor of about 6,000, and by up to 10¹⁰ or more, nearly all too low, as were all 7 at attractive centres.", "barriers": "Missed. The cross-sections' own had a value for only 11, which missed by 0.02 eV on average, or as much as their size. Of the 16 classical barriers on the curves, 8 were under 0.1 eV, and the rest were 0.12 to 2.3 eV. So a high barrier or a small cross-section here doesn't show that the real capture is slow."}, "known_error": "A random sample, of 69 levels of 25 defects, was repeated in HSE06 in a cell about twice as large, at one k-point. In gaps over 2 eV the levels moved by 0.3% of the gap on average, the relaxation energies by 1.5% of their mean and the barriers by 5% of theirs. In narrower gaps those were 1.3%, 7% and 27%, the last mostly in a few cases. Cross-sections typically moved under twofold, but at worst by over 10⁵ (in Ge). By the later, fuller set of those repeats, about one in nine distances between the minima, and one in seven Huang–Rhys factors, moved by 10% or more. Searching 26 crossings in all coordinates changed their barriers by about 20% of their mean, and lowered 5 by over 0.1 eV. In a small cell, VASP's HSE06 repeated 172 sums of the two relaxation energies to 0.3% of their mean in the wider gaps, and to 0.5% in the narrower. In one more it ended in another electronic state, and was 55% higher. A barrier that rests on an extended curve is rough. Searching 47 defects again, with three times the random moves, found a state that was over 0.1 eV lower at 5 of their 154 stable charges (3%), all in oxides.", "definitions": "Q is the mass-weighted distance along the straight line from the higher charge's minimum (x = 0) to the lower's (x = 1). A charge's relaxation energy is its energy at the other's structure above its own minimum. Its phonon energy is from the cell's curvature along Q about that minimum, and its Huang–Rhys factor counts the phonons in its relaxation. A barrier on the curves is the least classical energy at which the two states meet, with the carrier at its band's edge. Tunnelling or a crossing off the line can make a real activation energy far lower, and a repulsive centre's field adds to it. Marcus's is (released − λ)²/4λ, for the mean relaxation energy λ, where the two are within twofold. A capture is inverted if it releases more than the final charge's relaxation energy. Light's energies are vertical ones, between the level and that band's edge. They're given where they lie in the gap and both charges keep the carrier on the defect, and don't show that it glows. A width is at half height, for a Gaussian. It takes one vibration along the line for all those in the cell, and so is narrower than they would give wherever soft and stiff ones both take part. A cross-section is for direct capture by many phonons alone, into one final structure, and is the coefficient over √(3kT/m), with the density-of-states mass. It leaves out capture through excited or hydrogen-like states, other vibrations, Auger capture and light, so a real one can be far larger. The carrier is taken to be in its band, though many oxides trap holes by themselves. A host's atom between the sites, with an empty site beside it, has sometimes just swung aside by about 1 Å, with its bonds whole. A small v is a vacancy.", "notes_with_values_in_HSE06_unless_they_name_another_method": ["Some of these results are doubtful; see the notes after them."], "band_gap_eV": {"HSE06": 2.26, "DD-r²SCAN": 2.35, "HISS": 2.54, "r²SCAN": 1.85}, "level_above_valence_band_eV": {"HSE06": 0.31, "DD-r²SCAN": 0.32, "HISS": 0.34, "r²SCAN": 0.14}, "distance_between_the_minima_u½Å": {"HSE06": 1.21, "DD-r²SCAN": 1.18, "HISS": 1.26, "r²SCAN": 1.13}, "longest_move_of_an_atom_Å": {"HSE06": 0.04, "DD-r²SCAN": 0.04, "HISS": 0.04, "r²SCAN": 0.04}, "part_of_each_relaxation_energy_from_ions_beyond_the_cell_eV": 0.02, "states": [{"charge": 2, "net_spin_μB": 0, "structure_in_HSE06": "One Ta lies on a 4-fold site of Ga, with 4 P at 2.39 Å.", "relaxation_energy_eV": {"HSE06": 0.13, "DD-r²SCAN": 0.13, "HISS": 0.16, "r²SCAN": 0.11}, "phonon_energy_meV": {"HSE06": 25, "DD-r²SCAN": 25, "HISS": 26, "r²SCAN": 24}, "Huang_Rhys_factor": {"HSE06": 4.9, "DD-r²SCAN": 4.8, "HISS": 5.6, "r²SCAN": 4.2}}, {"charge": 1, "net_spin_μB": 1, "structure_in_HSE06": "One Ta lies on a 4-fold site of Ga, with 4 P at 2.41 Å.", "relaxation_energy_eV": {"HSE06": 0.14, "DD-r²SCAN": 0.13, "HISS": 0.16, "r²SCAN": 0.12}, "phonon_energy_meV": {"HSE06": 26, "DD-r²SCAN": 26, "HISS": 27, "r²SCAN": 25}, "Huang_Rhys_factor": {"HSE06": 4.8, "DD-r²SCAN": 4.7, "HISS": 5.5, "r²SCAN": 4.2}}], "electron_capture": {"reaction": "Ta_Ga(+2) + e⁻ → Ta_Ga(+1)", "centre": "attractive", "energy_released_eV": {"HSE06": 1.95, "DD-r²SCAN": 2.03, "HISS": 2.2, "r²SCAN": 1.71}, "barrier_rests_on_an_extended_curve_in": "HSE06, DD-r²SCAN and r²SCAN", "barrier_on_the_curves_eV": {"HSE06": "over 2.5", "DD-r²SCAN": "over 2.5", "HISS": "over 2.5", "r²SCAN": "over 2.5"}, "Marcus's_barrier_eV": {"HSE06": "over 2.5", "DD-r²SCAN": "over 2.5", "HISS": "over 2.5", "r²SCAN": "over 2.5"}, "emitted_light_eV": {"HSE06": 1.81, "DD-r²SCAN": 1.9, "HISS": 2.04, "r²SCAN": 1.59}, "its_width_at_0_K_eV": {"HSE06": 0.15, "DD-r²SCAN": 0.15, "HISS": 0.16, "r²SCAN": 0.14}, "absorbed_light_that_frees_the_carrier_eV": {"HSE06": 2.08, "DD-r²SCAN": 2.16, "HISS": 2.36, "r²SCAN": 1.82}, "doubts_on_the_cross_section": "In HSE06 the capture releases over three times its relaxation energy, where one vibration gives far too little, and other routes usually take over. An attractive centre often captures much faster through its hydrogen-like states.", "direct_multiphonon_cross_section_at_300_K_cm²": {"HSE06": "under 1e-24", "DD-r²SCAN": "under 1e-24", "HISS": "under 1e-24", "r²SCAN": "under 1e-24"}, "in_HSE06": {"coupling_eV_per_u½Å": 0.0067, "coupling_taken_at": "Ta_Ga(+1)", "Sommerfeld_factor_at_300_K": 16.0}}, "hole_capture": {"reaction": "Ta_Ga(+1) + h⁺ → Ta_Ga(+2)", "centre": "repulsive", "energy_released_eV": {"HSE06": 0.31, "DD-r²SCAN": 0.32, "HISS": 0.34, "r²SCAN": 0.14}, "barrier_on_the_curves_eV": {"HSE06": 0.06, "DD-r²SCAN": 0.07, "HISS": 0.05, "r²SCAN": 0.0}, "Marcus's_barrier_eV": {"HSE06": 0.06, "DD-r²SCAN": 0.07, "HISS": 0.05, "r²SCAN": 0.0}, "emitted_light_eV": {"HSE06": 0.18, "DD-r²SCAN": 0.19, "HISS": 0.18}, "its_width_at_0_K_eV": {"DD-r²SCAN": 0.15}, "absorbed_light_that_frees_the_carrier_eV": {"HSE06": 0.45, "DD-r²SCAN": 0.46, "HISS": 0.5, "r²SCAN": 0.26}, "doubts_on_the_cross_section": "The coupling along the line is very weak, as it is where symmetry forbids it, so other vibrations, or a band just past the edge, may carry the capture. The coupling is that of one of several orbitals of nearly the same energy, so the carrier's own may differ.", "direct_multiphonon_cross_section_at_300_K_cm²": {"HSE06": 6.8e-20, "DD-r²SCAN": 4.9e-20, "HISS": 7.6e-20, "r²SCAN": 2.2e-19}, "its_range_among_the_hybrids_in_decades": 0.2, "in_HSE06": {"coupling_eV_per_u½Å": 0.0005, "coupling_taken_at": "Ta_Ga(+2)", "Sommerfeld_factor_at_300_K": 0.043, "coefficient_at_300_K_cm³_per_s": 9.8e-13, "cross_section_cm²": {"150 K": 1.6e-20, "450 K": 1.4e-19}, "its_activation_energy_near_300_K_eV": 0.05}}, "agreement_between_methods": {"the_level_lies": {"in the gap's lower half": "HSE06, DD-r²SCAN, HISS and r²SCAN"}, "the_lower_barrier_on_the_curves_is": {"the hole's": "HSE06, DD-r²SCAN, HISS and r²SCAN"}, "the_electron's_capture_is": {"inverted": "HSE06, DD-r²SCAN, HISS and r²SCAN"}, "the_hole's_capture_is": {"inverted": "HSE06, DD-r²SCAN, HISS and r²SCAN"}, "range_of_λ_among_the_hybrids_as_percent_of_its_mean": 20}, "atoms_in_HSE06": {"orbital_that_takes_the_carrier": "By Löwdin's projections at x = 0.5 and one k-point, which can make like atoms differ, it has 66% on Ta1 (mostly d), and 2% on the half of the atoms that is furthest from the defect.", "bonds_and_near_distances_that_change_most_Å_from_+2_to_+1": ["Ga8–P1 2.437 → 2.390", "Ga7–P1 2.437 → 2.390", "Ga1–P2 2.435 → 2.389", "Ga2–P4 2.435 → 2.389", "Ga4–P3 2.432 → 2.388", "Ga5–P3 2.432 → 2.388"], "columns": "atom | place at x = 0, in Å from the defect's middle | move to x = 1, in Å | moments at x = 0 and 1, in μB | Bader charges likewise", "nearest_atoms": ["Ta1 | 0.00 0.00 0.00 | 0.00 0.00 0.00 | 0.00 0.69 | 1.74 1.61", "P1 | -1.38 1.38 -1.38 | -0.01 0.01 -0.04 | 0.00 0.03 | -1.06 -1.07", "P2 | -1.39 -1.37 1.37 | 0.00 -0.01 0.03 | 0.00 0.03 | -1.06 -1.07", "P3 | 1.37 -1.37 -1.39 | 0.00 0.00 -0.03 | 0.00 0.03 | -1.06 -1.07", "P4 | 1.37 1.39 1.37 | 0.01 0.00 0.03 | 0.00 0.03 | -1.06 -1.07", "Ga1 | 0.04 -2.77 2.77 | -0.03 0.01 0.00 | 0.00 0.01 | 0.96 0.96", "Ga2 | 2.77 -0.04 2.77 | -0.01 0.03 0.00 | 0.00 0.01 | 0.96 0.96", "Ga3 | 2.77 -2.77 0.04 | -0.02 0.02 -0.02 | 0.00 0.00 | 0.96 0.97", "Ga4 | 2.77 0.06 -2.78 | -0.01 -0.03 0.01 | 0.00 0.02 | 0.96 0.96", "Ga5 | -0.06 -2.77 -2.78 | 0.03 0.01 0.01 | 0.00 0.02 | 0.96 0.96", "Ga6 | -2.78 -2.77 -0.06 | 0.02 0.02 0.02 | 0.00 0.00 | 0.96 0.96", "Ga7 | 0.04 2.78 -2.78 | -0.03 -0.01 0.01 | 0.00 0.01 | 0.96 0.96", "Ga8 | -2.78 -0.04 -2.78 | 0.01 0.03 0.01 | 0.00 0.01 | 0.96 0.96"]}, "curves_in_HSE06": {"columns": "x | Q in u½Å | the cell's energy in eV above its own minimum, of Ta_Ga(+2) | of Ta_Ga(+1). Brackets mark a point that the curve leaves out, as one charge's electrons are changing their state there or before it, and a dash one that wasn't obtained.", "points": ["-5.15 | -6.21 | 2.589 | –", "-3.72 | -4.49 | 1.390 | –", "-2.39 | -2.89 | 0.590 | –", "-1.13 | -1.36 | 0.135 | (0.455)", "0.00 | 0.00 | 0.000 | 0.113", "0.25 | 0.30 | 0.007 | 0.064", "0.50 | 0.60 | 0.027 | 0.029", "0.75 | 0.90 | 0.062 | 0.007", "1.00 | 1.21 | 0.111 | 0.000", "2.10 | 2.54 | 0.504 | 0.146", "3.22 | 3.88 | 1.216 | 0.613", "4.32 | 5.20 | 2.245 | 1.415", "5.43 | 6.54 | 3.662 | 2.617"]}, "host_crystal": {"primitive_cell_Å": ["2.7260 -2.7260 0.0000", "-2.7260 0.0000 -2.7260", "2.7260 2.7260 0.0000"], "supercell_matrix": [[-3, -6, -3], [-3, 0, 3], [-3, 0, -3]], "nearest_image_Å": 16.4, "means_over_directions_in_r²SCAN": {"optical_permittivity": 9.38, "static_permittivity": 11.4, "mean_longitudinal_optical_phonon_meV": 49}, "masses_of_one_band_and_valley_in_HSE06": {"electron": {"density_of_states": 0.38, "harmonic_mean": 0.3}, "hole": {"density_of_states": 0.66, "harmonic_mean": 0.23}}}, "notes_on_the_results": {"notes_with_values_in_HSE06_unless_they_name_another_method": ["In this host bonds that should be equal can come out slightly unequal. "]}, "run_times": ["HSE06 relaxation and search for lower electronic states in our DFT code, 3 runs (216 atoms): 26 to 83 s each on one H100.", "HSE06 in our DFT code: both charges' relaxations, the points of both curves, and the searches for lower electronic states (216 atoms): 373 s on one H100.", "HSE06 relaxation of the perfect supercell, and band edges in the primitive cell, in our DFT code (216 atoms): 12 s on one H100.", "HSE06 electron–phonon couplings with the band edges in our DFT code (216 atoms): 261 s on one H100.", "DD-r²SCAN in our DFT code: both charges' relaxations, the points of both curves, and the searches for lower electronic states (216 atoms): 434 s on one H100.", "DD-r²SCAN relaxation of the perfect supercell, and band edges in the primitive cell, in our DFT code (216 atoms): 23 s on one H200.", "HISS in our DFT code: both charges' relaxations, the points of both curves, and the searches for lower electronic states (216 atoms): 388 s on one H100.", "HISS relaxation of the perfect supercell, and band edges in the primitive cell, in our DFT code (216 atoms): 26 s on one H100.", "r²SCAN in our DFT code: both charges' relaxations, the points of both curves, and the searches for lower electronic states (216 atoms): 2,485 s on 32 vCPUs (AMD EPYC 9755).", "r²SCAN relaxation of the perfect supercell, and band edges in the primitive cell, in our DFT code (216 atoms): 112 s on 32 vCPUs (Intel Xeon)."]}